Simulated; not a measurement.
{"series": "elimination from an adsorbed fragment, as the site's atoms change (reaction: SnH₃* → SnH* + H₂(g); crystal: Si; face: (001)-2×1; cover of the other sites: H; site: the two atoms of one dimer)", "what_changes": "the site's atoms", "about": "These values are gathered from the members' own records, and the series may have further members that aren't given here. A pair of members is compared in the methods that have both. The methods disagree on it if two put it in opposite orders, each by more than any stated margin, and it's otherwise too close to tell if one is within that margin. Signs are counted likewise. A percentage is null where the mean size is within the margin. Agreement between methods doesn't show that they're right.", "quantities": [{"quantity": "the barrier from the lowest earlier minimum on the surface to the saddle, in eV", "methods_and_checks": ["Plane-wave PAW DFT on slabs in the DFT code, with no zero-point terms. A learned potential proposed the structures, r²SCAN+rVV10 converged them, and any other method is a single point on those. This sort of step hasn't been checked against measurements. Where 17 of our saddles' energies from the gas were set against experiments, mostly for small molecules on silicon and metals, r²SCAN+rVV10 was off by 0.38 eV on average (70% of their mean size), and too low in 16. On the same structures the error was 0.30 eV (55%) in rev-vdW-DF2, 0.28 eV (51%) in RPBE. RPBE has no dispersion term, so can put a state that dispersion binds, as it does a large adsorbed molecule, far too high. The methods' agreement is therefore also counted without it. A value “on a cluster” is a hybrid's on the slab, corrected to the named method on a cluster that is cut from it, and so isn't independent of that hybrid's."], "members": [{"member": "at the two atoms of one dimer (Ge–SnH₃ and Ge–H)", "note": "Its own record lists a doubt. In its lowest product a fragment is also bonded to a further atom of the surface, and other members may have missed such a form.", "r²SCAN+rVV10": 1.34, "CCSD(T) on a cluster": 1.47, "HSE06-D3(BJ)": 1.4, "rev-vdW-DF2": 1.17, "RPBE": 1.31, "ωB97M-V": 1.54}, {"member": "at the two atoms of one dimer (Si–SnH₃ and Si–H)", "note": "Its own record lists a doubt.", "r²SCAN+rVV10": 1.33, "CCSD(T) on a cluster": 1.49, "HSE06-D3(BJ)": 1.42, "rev-vdW-DF2": 1.16, "RPBE": 1.22, "ωB97M-V": 1.56}], "agreement": {"margin": 0.03, "all methods but CCSD(T) on a cluster and RPBE": {"on_each_member's_sign": {"agree": 2, "disagree": 0}, "on_each_pair's_order": {"agree": 0, "disagree": 0, "too_close_to_tell": 1}}, "all methods": {"on_each_member's_sign": {"agree": 2, "disagree": 0}, "on_each_pair's_order": {"agree": 0, "disagree": 0, "too_close_to_tell": 1}}, "HSE06-D3(BJ) against r²SCAN+rVV10": {"on_each_member's_sign": {"agree": 2, "disagree": 0}, "on_each_pair's_order": {"agree": 0, "disagree": 0, "too_close_to_tell": 1}, "mean_difference": 0.075, "mean_absolute_difference_as_percent_of_the_mean_size": 5.6, "mean_absolute_difference_in_changes_between_members_as_percent_of_their_mean_size": null}, "rev-vdW-DF2 against r²SCAN+rVV10": {"on_each_member's_sign": {"agree": 2, "disagree": 0}, "on_each_pair's_order": {"agree": 0, "disagree": 0, "too_close_to_tell": 1}, "mean_difference": -0.17, "mean_absolute_difference_as_percent_of_the_mean_size": 12.7, "mean_absolute_difference_in_changes_between_members_as_percent_of_their_mean_size": null}, "ωB97M-V against r²SCAN+rVV10": {"on_each_member's_sign": {"agree": 2, "disagree": 0}, "on_each_pair's_order": {"agree": 0, "disagree": 0, "too_close_to_tell": 1}, "mean_difference": 0.215, "mean_absolute_difference_as_percent_of_the_mean_size": 16.1, "mean_absolute_difference_in_changes_between_members_as_percent_of_their_mean_size": null}, "CCSD(T) on a cluster against r²SCAN+rVV10": {"on_each_member's_sign": {"agree": 2, "disagree": 0}, "on_each_pair's_order": {"agree": 0, "disagree": 0, "too_close_to_tell": 1}, "mean_difference": 0.145, "mean_absolute_difference_as_percent_of_the_mean_size": 10.9, "mean_absolute_difference_in_changes_between_members_as_percent_of_their_mean_size": null}, "RPBE against r²SCAN+rVV10": {"on_each_member's_sign": {"agree": 2, "disagree": 0}, "on_each_pair's_order": {"agree": 0, "disagree": 0, "too_close_to_tell": 1}, "mean_difference": -0.07, "mean_absolute_difference_as_percent_of_the_mean_size": 5.2, "mean_absolute_difference_in_changes_between_members_as_percent_of_their_mean_size": null}}}, {"quantity": "the largest rise on the whole way from the reactants to the products, any desorption included, in eV", "methods_and_checks": ["Plane-wave PAW DFT on slabs in the DFT code, with no zero-point terms. A learned potential proposed the structures, r²SCAN+rVV10 converged them, and any other method is a single point on those. This sort of step hasn't been checked against measurements. Where 17 of our saddles' energies from the gas were set against experiments, mostly for small molecules on silicon and metals, r²SCAN+rVV10 was off by 0.38 eV on average (70% of their mean size), and too low in 16. On the same structures the error was 0.30 eV (55%) in rev-vdW-DF2, 0.28 eV (51%) in RPBE. RPBE has no dispersion term, so can put a state that dispersion binds, as it does a large adsorbed molecule, far too high. The methods' agreement is therefore also counted without it. A value “on a cluster” is a hybrid's on the slab, corrected to the named method on a cluster that is cut from it, and so isn't independent of that hybrid's."], "members": [{"member": "at the two atoms of one dimer (Ge–SnH₃ and Ge–H)", "note": "Its own record lists a doubt. In its lowest product a fragment is also bonded to a further atom of the surface, and other members may have missed such a form.", "r²SCAN+rVV10": 1.34, "CCSD(T) on a cluster": 1.47, "HSE06-D3(BJ)": 1.4, "rev-vdW-DF2": 1.17, "RPBE": 1.31, "ωB97M-V": 1.54}, {"member": "at the two atoms of one dimer (Si–SnH₃ and Si–H)", "note": "Its own record lists a doubt.", "r²SCAN+rVV10": 1.33, "CCSD(T) on a cluster": 1.49, "HSE06-D3(BJ)": 1.42, "rev-vdW-DF2": 1.16, "RPBE": 1.22, "ωB97M-V": 1.56}], "agreement": {"margin": 0.03, "all methods but CCSD(T) on a cluster and RPBE": {"on_each_member's_sign": {"agree": 2, "disagree": 0}, "on_each_pair's_order": {"agree": 0, "disagree": 0, "too_close_to_tell": 1}}, "all methods": {"on_each_member's_sign": {"agree": 2, "disagree": 0}, "on_each_pair's_order": {"agree": 0, "disagree": 0, "too_close_to_tell": 1}}, "HSE06-D3(BJ) against r²SCAN+rVV10": {"on_each_member's_sign": {"agree": 2, "disagree": 0}, "on_each_pair's_order": {"agree": 0, "disagree": 0, "too_close_to_tell": 1}, "mean_difference": 0.075, "mean_absolute_difference_as_percent_of_the_mean_size": 5.6, "mean_absolute_difference_in_changes_between_members_as_percent_of_their_mean_size": null}, "rev-vdW-DF2 against r²SCAN+rVV10": {"on_each_member's_sign": {"agree": 2, "disagree": 0}, "on_each_pair's_order": {"agree": 0, "disagree": 0, "too_close_to_tell": 1}, "mean_difference": -0.17, "mean_absolute_difference_as_percent_of_the_mean_size": 12.7, "mean_absolute_difference_in_changes_between_members_as_percent_of_their_mean_size": null}, "ωB97M-V against r²SCAN+rVV10": {"on_each_member's_sign": {"agree": 2, "disagree": 0}, "on_each_pair's_order": {"agree": 0, "disagree": 0, "too_close_to_tell": 1}, "mean_difference": 0.215, "mean_absolute_difference_as_percent_of_the_mean_size": 16.1, "mean_absolute_difference_in_changes_between_members_as_percent_of_their_mean_size": null}, "CCSD(T) on a cluster against r²SCAN+rVV10": {"on_each_member's_sign": {"agree": 2, "disagree": 0}, "on_each_pair's_order": {"agree": 0, "disagree": 0, "too_close_to_tell": 1}, "mean_difference": 0.145, "mean_absolute_difference_as_percent_of_the_mean_size": 10.9, "mean_absolute_difference_in_changes_between_members_as_percent_of_their_mean_size": null}, "RPBE against r²SCAN+rVV10": {"on_each_member's_sign": {"agree": 2, "disagree": 0}, "on_each_pair's_order": {"agree": 0, "disagree": 0, "too_close_to_tell": 1}, "mean_difference": -0.07, "mean_absolute_difference_as_percent_of_the_mean_size": 5.2, "mean_absolute_difference_in_changes_between_members_as_percent_of_their_mean_size": null}}}, {"quantity": "the reaction energy, in eV", "methods_and_checks": ["Plane-wave PAW DFT on slabs in the DFT code, with no zero-point terms. A learned potential proposed the structures, r²SCAN+rVV10 converged them, and any other method is a single point on those. This sort of step hasn't been checked against measurements. Where 17 of our saddles' energies from the gas were set against experiments, mostly for small molecules on silicon and metals, r²SCAN+rVV10 was off by 0.38 eV on average (70% of their mean size), and too low in 16. On the same structures the error was 0.30 eV (55%) in rev-vdW-DF2, 0.28 eV (51%) in RPBE. RPBE has no dispersion term, so can put a state that dispersion binds, as it does a large adsorbed molecule, far too high. The methods' agreement is therefore also counted without it. A value “on a cluster” is a hybrid's on the slab, corrected to the named method on a cluster that is cut from it, and so isn't independent of that hybrid's."], "members": [{"member": "at the two atoms of one dimer (Ge–SnH₃ and Ge–H)", "note": "Its own record lists a doubt. In its lowest product a fragment is also bonded to a further atom of the surface, and other members may have missed such a form.", "r²SCAN+rVV10": 0.58, "HSE06-D3(BJ)": 0.64, "rev-vdW-DF2": 0.36, "RPBE": 0.34, "ωB97M-V": 0.68}, {"member": "at the two atoms of one dimer (Si–SnH₃ and Si–H)", "note": "Its own record lists a doubt.", "r²SCAN+rVV10": 0.65, "CCSD(T) on a cluster": 0.63, "HSE06-D3(BJ)": 0.7, "rev-vdW-DF2": 0.45, "RPBE": 0.42, "ωB97M-V": 0.74}], "agreement": {"margin": 0.03, "all methods but RPBE and CCSD(T) on a cluster": {"on_each_member's_sign": {"agree": 2, "disagree": 0}, "on_each_pair's_order": {"agree": 1, "disagree": 0}}, "all methods": {"on_each_member's_sign": {"agree": 2, "disagree": 0}, "on_each_pair's_order": {"agree": 1, "disagree": 0}}, "HSE06-D3(BJ) against r²SCAN+rVV10": {"on_each_member's_sign": {"agree": 2, "disagree": 0}, "on_each_pair's_order": {"agree": 1, "disagree": 0}, "mean_difference": 0.055, "mean_absolute_difference_as_percent_of_the_mean_size": 8.9, "mean_absolute_difference_in_changes_between_members_as_percent_of_their_mean_size": 14.3}, "rev-vdW-DF2 against r²SCAN+rVV10": {"on_each_member's_sign": {"agree": 2, "disagree": 0}, "on_each_pair's_order": {"agree": 1, "disagree": 0}, "mean_difference": -0.21, "mean_absolute_difference_as_percent_of_the_mean_size": 34.1, "mean_absolute_difference_in_changes_between_members_as_percent_of_their_mean_size": 28.6}, "ωB97M-V against r²SCAN+rVV10": {"on_each_member's_sign": {"agree": 2, "disagree": 0}, "on_each_pair's_order": {"agree": 1, "disagree": 0}, "mean_difference": 0.095, "mean_absolute_difference_as_percent_of_the_mean_size": 15.4, "mean_absolute_difference_in_changes_between_members_as_percent_of_their_mean_size": 14.3}, "RPBE against r²SCAN+rVV10": {"on_each_member's_sign": {"agree": 2, "disagree": 0}, "on_each_pair's_order": {"agree": 1, "disagree": 0}, "mean_difference": -0.235, "mean_absolute_difference_as_percent_of_the_mean_size": 38.2, "mean_absolute_difference_in_changes_between_members_as_percent_of_their_mean_size": 14.3}}}]}